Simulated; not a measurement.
{"series": "Loss of SiCl3 from Si(SiCl3)Z3 as a radical, in the gas", "what_changes": "the ligand Z, which stays", "about": "These values are gathered from the members' own records, and the series may have further members that aren't given here. A pair of members is compared in the methods that have both. The methods disagree on it if two put it in opposite orders, each by more than any stated margin, and it's otherwise too close to tell if one is within that margin. Signs are counted likewise. A percentage is null where the mean size is within the margin. Agreement between methods doesn't show that they're right.", "quantities": [{"quantity": "the reaction's enthalpy at 298 K, in kJ/mol", "methods_and_checks": ["Single points, in Gaussian bases, on PBE0-D3(BJ) structures, with shared vibrational and spin–orbit terms. CCSD(T) is in a triple-zeta basis, with MP2's correction to quadruple zeta. A member may never have been made. The check that follows covers only the members that are marked as within it. On 36 measured main-group bond enthalpies (nearly all to H, halogens or alkyls, and none of them to Ga or In), ωB97M-V is off by a mean of 10 kJ/mol (3.1%), and passes the marks that were set beforehand."], "members": [{"member": "SiH3(SiCl3) (Z = H)", "note": "It's within the check.", "ωB97M-V": 328.2, "PBE0-D3(BJ)": 312.6, "r²SCAN-D4": 296.7, "ωB97M(2)": 326.7, "CCSD(T)": 323.6}, {"member": "SiMe3(SiCl3) (Z = Me)", "note": "It's within the check.", "ωB97M-V": 354.7, "PBE0-D3(BJ)": 335.5, "r²SCAN-D4": 318.8, "ωB97M(2)": 351.5, "CCSD(T)": 347.8}, {"member": "Si(SiCl3)Cl3 (Z = Cl)", "note": "It's within the check.", "ωB97M-V": 325.2, "PBE0-D3(BJ)": 307.9, "r²SCAN-D4": 290.7, "ωB97M(2)": 325.5, "CCSD(T)": 323.8}, {"member": "Si(SiCl3)(NMe2)3 (Z = NMe2, dimethylamido)", "note": "It's within the check.", "ωB97M-V": 360.5, "PBE0-D3(BJ)": 339.3, "r²SCAN-D4": 318.6, "ωB97M(2)": 355.5, "CCSD(T)": 351.9}, {"member": "Si(SiCl3)(OMe)3 (Z = OMe, methoxo)", "note": "It's within the check.", "ωB97M-V": 352.5, "PBE0-D3(BJ)": 332.4, "r²SCAN-D4": 315.1, "ωB97M(2)": 348.0, "CCSD(T)": 347.3}], "agreement": {"margin": 4.0, "all methods": {"on_each_member's_sign": {"agree": 5, "disagree": 0}, "on_each_pair's_order": {"agree": 6, "disagree": 0, "too_close_to_tell": 4}}, "PBE0-D3(BJ) against ωB97M-V": {"on_each_member's_sign": {"agree": 5, "disagree": 0}, "on_each_pair's_order": {"agree": 7, "disagree": 0, "too_close_to_tell": 3}, "mean_difference": -18.7, "mean_absolute_difference_as_percent_of_the_mean_size": 5.4, "mean_absolute_difference_in_changes_between_members_as_percent_of_their_mean_size": 14.4}, "r²SCAN-D4 against ωB97M-V": {"on_each_member's_sign": {"agree": 5, "disagree": 0}, "on_each_pair's_order": {"agree": 6, "disagree": 0, "too_close_to_tell": 4}, "mean_difference": -36.2, "mean_absolute_difference_as_percent_of_the_mean_size": 10.5, "mean_absolute_difference_in_changes_between_members_as_percent_of_their_mean_size": 24.4}, "ωB97M(2) against ωB97M-V": {"on_each_member's_sign": {"agree": 5, "disagree": 0}, "on_each_pair's_order": {"agree": 7, "disagree": 0, "too_close_to_tell": 3}, "mean_difference": -2.78, "mean_absolute_difference_as_percent_of_the_mean_size": 0.8, "mean_absolute_difference_in_changes_between_members_as_percent_of_their_mean_size": 14.0}, "CCSD(T) against ωB97M-V": {"on_each_member's_sign": {"agree": 5, "disagree": 0}, "on_each_pair's_order": {"agree": 8, "disagree": 0, "too_close_to_tell": 2}, "mean_difference": -5.34, "mean_absolute_difference_as_percent_of_the_mean_size": 1.6, "mean_absolute_difference_in_changes_between_members_as_percent_of_their_mean_size": 17.2}}}, {"quantity": "the length of the bond that breaks, in Å", "methods_and_checks": ["Relaxed in PBE0-D3(BJ), in the DFT code. On 33 measured gas-phase bond lengths, PBE0-D3(BJ) is off by a mean of 0.009 Å (0.5%), and passes the marks that were set beforehand."], "members": [{"member": "SiH3(SiCl3) (Z = H)", "PBE0-D3(BJ)": 2.329}, {"member": "SiMe3(SiCl3) (Z = Me)", "PBE0-D3(BJ)": 2.339}, {"member": "Si(SiCl3)Cl3 (Z = Cl)", "PBE0-D3(BJ)": 2.329}, {"member": "Si(SiCl3)(NMe2)3 (Z = NMe2, dimethylamido)", "PBE0-D3(BJ)": 2.371}, {"member": "Si(SiCl3)(OMe)3 (Z = OMe, methoxo)", "PBE0-D3(BJ)": 2.352}]}]}